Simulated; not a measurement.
{"formula": "TmRhSn", "space_group": "P-62m", "property": "surface energy and work function", "of": {"face": "(1 0 -1 0)", "termination": "Tm, with Rh at 0.45 Å beneath it as cut"}, "method": {"name": "r²SCAN on a slab", "program": "our DFT code", "known_error": "In our r²SCAN tests, work functions were 0.2 eV too low on average and up to 0.7 (37 faces of 16 crystals), and five elements' mean surface energies within 21% of measurement; compounds' are untested."}, "notes": ["The surface stress is rough: in our test on one face of a metal, it went from 0.8 to 1.9 N/m with the mesh and the thickness.", "The cut breaks 14.4 Tm–Rh (2.95 Å), 14.4 Tm–Sn (3.11 Å) and 7.2 Rh–Sn (2.80 Å) bonds per nm², for the two new faces together.", "The slab is bare and stoichiometric. A learned potential (PET-OMat) chose its cut and starting positions, from which r²SCAN relaxed it. A reconstruction may have been missed, and no other thickness was tried.", "The values leave out spin–orbit coupling.", "The remaining notes are on the crystal's structure and ground state.", "Tm is calculated as trivalent, with its 4f electrons held in the core, so their moment and levels are left out. Its PAW file is pslibrary's, regenerated with an added f projector that was set by agreement with VASP.", "The ground state's values with spin–orbit coupling are our DFT code's without it, plus the changes that VASP finds in r²SCAN, since our DFT code can't add it with our PAW files that hold 4f electrons in the core."], "caution": "The crystal's structure or ground state is in some doubt; see the notes after the results.", "values": {"surface_energy_J_per_m2": 1.46, "work_function_eV": 3.75, "tensile_surface_stress_averaged_over_directions_N_per_m": 1.7, "outer_atoms_move_out_from_slab_middle_A": {"Tm": -0.24}}, "structure": {"cell": {"a": 7.55, "c": 3.685}, "sites": [["Tm", "3f", 0.4024, 0, 0], ["Rh", "1a", 0, 0, 0], ["Rh", "2d", "1/3", "2/3", 0.5], ["Sn", "3g", 0.7337, 0, 0.5]], "relaxed_in": "r²SCAN", "starting_structure": "a measured one from the Crystallography Open Database", "slab": {"atoms": 18, "thickness_A": 13.1, "surface_cell": {"a": 3.69, "b": 7.55, "gamma": 90.0}}}, "ground_state": {"method": "r²SCAN", "program": "our DFT code", "energy_above_hull_meV_per_atom": 0, "magnetic_order_without_4f_moments": "none"}, "notes_on_the_results": {"notes": ["Another cut of this face gives 1.45 J/m².", "The remaining notes are on the crystal's structure and ground state.", "Learned potentials relaxed some other structures of this formula and put them higher, and DFT didn't calculate them, so one may still be lower."]}, "run_times": {"this_property": ["The learned potential PET-OMat, first guess at the structure, which DFT may not use (9 atoms): 10 s on 4 vCPUs (Intel Xeon).", "The learned potential PET-OMat, screening and relaxations of candidate slabs, 3 runs (at most 112 atoms): from 44 s (1 face) to 3.0 min (10 faces) on 16 vCPUs, summing to 4.7 min.", "Our DFT code, r²SCAN relaxation in a fixed cell, 4 runs (cell with vacuum): from 35 s to 1.7 min (both of those: 27 atoms, 30 k-points, 6 steps) on 16 vCPUs, summing to 4.6 min.", "Our DFT code, r²SCAN relaxation in a fixed cell (18 atoms, 50 k-points, cell with vacuum, 5 steps): 2.6 min on 4 vCPUs (Intel Xeon).", "Our DFT code, r²SCAN single point, 5 runs: from 44 s (36 atoms, 60 k-points, cell with vacuum) to 2.4 min (36 atoms, 49 k-points, cell with vacuum) on 16 vCPUs, summing to 7.1 min.", "Our DFT code, r²SCAN single point, 4 runs: from 2.0 min (18 atoms, 120 k-points, cell with vacuum) to 4.5 min (9 atoms, 1,350 k-points) on 4 vCPUs (Intel Xeon), summing to 11 min.", "Together these used 5.3 vCPU-hours.", "These runs were for 5 cuts of its faces together."]}}